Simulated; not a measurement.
{"formula": "MnPt5Bi", "space_group": "P4/mmm", "property": "magnetic moments under pressure", "method": {"name": "r²SCAN, from cells of slightly less and more volume with the shape and atoms relaxed, at 0 K", "program": "dft", "known_error": "In our tests of r²SCAN on three strongly magnetic metals, the net moment's fall with pressure was within 12% of the measured one in two of them, but three times too small in YFe₂, and in 29 crystals whose d ln m/d ln V was 1 or more, another meta-GGA found no magnetic order in half, and typically differed by a factor of two in the rest."}, "notes": ["The values leave out spin–orbit coupling.", "The remaining notes are on the crystal's structure and ground state.", "r²SCAN can give a metal moments that are too large, or that the real one lacks, and can choose the wrong order."], "values": {"log_moment_slope_with_log_volume": 0.34, "hydrostatic_bulk_modulus_GPa": 172}, "structure": {"cell": {"a": 3.93, "c": 7.952}, "sites": [["Mn", "1a", 0, 0, 0], ["Pt", "1c", 0.5, 0.5, 0], ["Pt", "4i", 0, 0.5, 0.2439], ["Bi", "1d", 0.5, 0.5, 0.5]], "relaxed_in": "r²SCAN", "starting_structure": "a calculated one from the Alexandria database"}, "ground_state": {"method": "r²SCAN", "program": "dft", "energy_above_hull_meV_per_atom": 53, "magnetic_order": "ferromagnetic"}, "notes_on_the_results": {"notes": ["With 2% less and more volume (steps of 0.02 in ln V), and the shape and atoms relaxed, in the same magnetic order, the pressure changes by +3.64 and −3.24 GPa, which is a bulk modulus of 172 GPa. Each 1% of volume changes a by 0.31% and c by 0.38%.", "The integral of the spin density's size, which is 0.75 μB per atom, changes by −0.67% when squeezed and by +0.69% when stretched, so d ln m/d ln V is 0.34. The net moment changes by −0.028 and +0.030 μB per formula unit."]}, "run_times": {"this_property": ["r²SCAN relaxation in a fixed cell, 5 runs (7 atoms, 810 k-points, spin-polarised): from 13 s to 38 s (both of those: 3 steps) on 16 vCPUs, summing to 1.7 min."]}}